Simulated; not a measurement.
{"formula": "Ni2As", "space_group": "P4/nmm", "property": "electric field gradients and quadrupole couplings", "method": {"name": "r²SCAN", "program": "our DFT code", "known_error": "In our tests on 74 crystals, 83 quadrupole couplings of various elements lay typically 10% from the measured ones, and within 25% four times in five, though small ones can be far off."}, "notes": ["The gradients are for atoms at rest. Vzz is the tensor's principal value of largest size. A coupling is the size of eQVzz/h, for the isotope's tabulated quadrupole moment Q (Stone, IAEA, INDC(NDS)-0833, 2021). A site's number counts its element's sites in the structure's order."], "caution": "Some of these results are doubtful; see the notes after them.", "structure": {"origin_choice": 2, "cell": {"a": 3.576, "c": 5.803}, "sites": [["Ni", "2a", 0.75, 0.25, 0], ["Ni", "2c", 0.25, 0.25, 0.3352], ["As", "2c", 0.25, 0.25, 0.7297]], "relaxed_in": "r²SCAN", "starting_structure": "a calculated one from the Alexandria database"}, "values": {"sites": {"Ni1": {"Vzz_1e21_V_per_m2": 1.74, "asymmetry": 0.0, "isotope": "61Ni", "quadrupole_coupling_size_MHz": 6.81, "highest_NQR_line_MHz": 3.4}, "Ni2": {"Vzz_1e21_V_per_m2": -1.4, "asymmetry": 0.0, "isotope": "61Ni", "quadrupole_coupling_size_MHz": 5.47, "highest_NQR_line_MHz": 2.73}, "As": {"Vzz_1e21_V_per_m2": -7.08, "asymmetry": 0.0, "Vzz_axis": "along c (towards a neighbouring Ni)", "isotope": "75As", "quadrupole_coupling_size_MHz": 53.3, "highest_NQR_line_MHz": 26.6}}}, "ground_state": {"method": "r²SCAN", "program": "our DFT code", "energy_above_hull_meV_per_atom": 43, "magnetic_order": "none"}, "notes_on_the_results": {"notes": ["By Löwdin's projections, As's p orbital along the axis of Vzz holds 1.33 electrons, and the two across it 1.26 each on average. These counts move charge from anions to cations, so they compare only between sites with like neighbours, and to about 0.03 electron. In our tests an imbalance of under 0.2 electron followed the gradient poorly.", "The gradient at Ni1 and Ni2 is less sure than the known error says. In our repeats of gradients over 0.3 × 10²¹ V/m² that passed our other checks, our DFT code's and VASP's sizes differed by over a quarter at 17 of 48 sites of Ni and 12 of 44 of Ir, against 4% of all others.", "At Ni1 and Ni2, a coarser mesh of k-points may change the gradient by up to a quarter, or by 0.04 × 10²¹ V/m² where it is small.", "The remaining notes are on the crystal's structure and ground state.", "Another structure of this formula, one built by analogy with a form of Pd₂As, in space group Cmc2_1, lies 33 meV per atom below the crystal."]}, "run_times": {"this_property": ["Our DFT code, r²SCAN single point with electric field gradients (6 atoms, 5,120 k-points): 11 s on 16 vCPUs (AMD EPYC).", "Our DFT code, r²SCAN single point with electric field gradients (6 atoms, 2,592 k-points): 40 s on 4 vCPUs (Intel Xeon).", "Our DFT code, r²SCAN single point (6 atoms, 1,210 k-points): 28 s on 4 vCPUs (Intel Xeon).", "Together these used 7.5 vCPU-minutes."]}}